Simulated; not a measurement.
{"formula": "C14H12N4", "space_group": "P-1", "property": "spin–orbit splittings at the band edges", "method": {"name": "r²SCAN with spin–orbit coupling", "program": "dft", "known_error": "In our tests on 11 semiconductors with no atom heavier than tellurium, r²SCAN's split-off energies were typically 5% under the measured ones (in Carrier and Wei, arXiv:cond-mat/0403409), while its gaps are usually too narrow, and its spin splittings have had only one test against measurement (Sakano et al., arXiv:1205.3005)."}, "notes": ["The bands, and so the gap, were made self-consistent with spin–orbit coupling, with no atom moved.", "The crystal has an inversion, which with time reversal keeps every level twofold, so no band's spins are split.", "Coordinates of k are in the reciprocal axes of the conventional cell.", "The remaining notes are on the crystal's structure and ground state.", "In a crystal of molecules, the gap in r²SCAN+rVV10 was typically 35 to 45% narrower than by G₀W₀ in our tests."], "structure": {"cell": {"a": 4.238, "b": 11.594, "c": 11.907, "alpha": 98.08, "beta": 98.97, "gamma": 92.93}, "sites": [["C", "2i", 0.0126, 0.3699, 0.2355], ["C", "2i", 0.0756, 0.1887, 0.7003], ["C", "2i", 0.1671, 0.4556, 0.3256], ["C", "2i", 0.1425, 0.1661, 0.8125], ["C", "2i", 0.1826, 0.1139, 0.6149], ["C", "2i", 0.2053, 0.7233, 0.7434], ["C", "2i", 0.2548, 0.4572, 0.1047], ["C", "2i", 0.2593, 0.7243, 0.63], ["C", "2i", 0.3681, 0.5431, 0.3016], ["C", "2i", 0.3477, 0.0195, 0.645], ["C", "2i", 0.3715, 0.8106, 0.8282], ["C", "2i", 0.4125, 0.545, 0.1882], ["C", "2i", 0.405, 0.0036, 0.7601], ["C", "2i", 0.4105, 0.0961, 0.2022], ["H", "2i", 0.0562, 0.7375, 0.3207], ["H", "2i", 0.0674, 0.2234, 0.8824], ["H", "2i", 0.1296, 0.4522, 0.413], ["H", "2i", 0.1375, 0.1303, 0.5267], ["H", "2i", 0.1889, 0.7528, 0.9557], ["H", "2i", 0.2315, 0.0628, 0.1266], ["H", "2i", 0.2824, 0.4543, 0.0153], ["H", "2i", 0.2855, 0.1332, 0.2706], ["H", "2i", 0.4337, 0.9585, 0.5812], ["H", "2i", 0.4754, 0.876, 1.0011], ["H", "2i", 0.4867, 0.6095, 0.3706], ["H", "2i", 0.4309, 0.388, 0.8339], ["N", "2i", 0.0604, 0.3718, 0.1263], ["N", "2i", 0.3058, 0.7253, 0.5364], ["N", "2i", 0.3036, 0.076, 0.8426], ["N", "2i", 0.3373, 0.818, 0.9376]], "relaxed_in": "r²SCAN+rVV10", "starting_structure": "a measured one from the Crystallography Open Database"}, "values": {"r²SCAN_gap_without_the_coupling_eV": 2.8, "r²SCAN_gap_with_the_coupling_eV": 2.8, "valence_top_at": "zone-boundary point k = (0.5, 0, 0)", "conduction_bottom_at": "zone-boundary point k = (0.5, −0.5, 0)", "valence_spin_splitting_meV": 0, "valence_spin_splitting_coefficient_α_eV_Å": 0, "conduction_spin_splitting_meV": 0, "conduction_spin_splitting_coefficient_α_eV_Å": 0}, "ground_state": {"method": "r²SCAN+rVV10", "program": "dft", "energy_above_hull_meV_per_atom": 212, "magnetic_order": "none"}, "notes_on_the_results": {"notes": ["Without the coupling, neither edge is a threefold level that lies clear of the other bands, so no split-off energy is given.", "The remaining notes are on the crystal's structure and ground state.", "Its volume ends 7% smaller than in the measured structure from which it began. The calculation leaves out thermal and zero-point expansion."]}, "run_times": {"this_property": ["r²SCAN single point, 2 runs (60 atoms): 5 s (20 k-points) and 24 s (81 k-points) on 16 vCPUs.", "r²SCAN single point with band energies, 2 runs (60 atoms, 20 k-points): 15 s (bands at 29 k-points) and 27 s (bands at 105 k-points) on 16 vCPUs (Intel Xeon).", "r²SCAN+SOC single point with band energies (60 atoms, 20 k-points, with a search for the band edges over many further k-points): 32 s on 16 vCPUs (Intel Xeon).", "Together these used 27 vCPU-minutes."]}}